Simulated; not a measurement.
{"formula": "Sr2Pt4Sn3Sb", "space_group": "P-4m2", "property": "Bader charges", "method": {"name": "r²SCAN, with Bader's analysis of the density", "program": "our DFT code", "known_error": "In our tests on over 100 crystals, our DFT code's and VASP's mean charges of an element differed by 0.01 e in the median, and by about 0.3 e at most, in perchlorates, where our DFT code's match a calculation with all the electrons."}, "notes": ["Sites are numbered by element in the order of the structure's list, and are given only where an element's atoms differ by 0.05 e or more.", "A Bader charge is not an oxidation state: in a salt it's usually smaller, and in an alloy it also counts how the atoms share the space.", "Our own script averages the atoms' charges, and gives any maximum of the density on a bond between two like atoms of a non-metal or metalloid to those atoms.", "Electrons between the atoms, as in an electride, count as an atom's unless the density has a maximum there.", "The values leave out spin–orbit coupling."], "structure": {"cell": {"a": 4.719, "c": 10.474}, "sites": [["Sr", "2g", 0, 0.5, 0.2448], ["Pt", "1a", 0, 0, 0], ["Pt", "1b", 0.5, 0.5, 0], ["Pt", "2g", 0, 0.5, 0.6245], ["Sn", "1c", 0.5, 0.5, 0.5], ["Sn", "2g", 0, 0.5, 0.8786], ["Sb", "1d", 0, 0, 0.5]], "relaxed_in": "r²SCAN", "starting_structure": "a calculated one from the Alexandria database"}, "values": {"mean_charges_e": {"Sr": 1.46, "Pt": -1.21, "Sn": 0.55, "Sb": 0.28}, "charges_of_unlike_sites_e": {"Pt1": -1.1, "Pt2": -1.09, "Pt3": -1.33}, "mean_basin_volumes_Å3": {"Sr": 19.2, "Pt": 27.0, "Sn": 21.1, "Sb": 23.5}}, "ground_state": {"method": "r²SCAN", "program": "our DFT code", "energy_above_hull_meV_per_atom": 37, "magnetic_order": "none"}, "run_times": {"this_property": ["Our DFT code, r²SCAN single point with Bader charges (10 atoms, 384 k-points): 49 s on 4 vCPUs (AMD EPYC)."]}}